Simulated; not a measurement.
{"formula": "CaGeSe2", "space_group": "Pm", "property": "piezoelectric response", "method": {"name": "r²SCAN+rVV10, from the Berry phases and stresses of strained cells, the Born charges and the vibrations at Γ, at 0 K, with the response to a field in r²SCAN", "program": "dft", "known_error": "In our tests of r²SCAN on three crystals like wurtzite, d₃₃ was 2 to 20% from the measured one, and a soft crystal's coefficients, or those whose electrons' and atoms' parts largely cancel, can be much further off."}, "notes": ["The coefficients are the independent ones of one domain, in Voigt's notation, with x along a and y in the plane of a and b. e is for a held strain, and d for a free crystal. Both change sign in the inverted crystal."], "caution": "Some of these results are doubtful; see the notes after them.", "values": {"largest_longitudinal_e_C_per_m2": 1.37, "largest_longitudinal_d_pC_per_N": 19.4, "largest_shear_d_pC_per_N": 52.1, "size_of_hydrostatic_d_pC_per_N": 9.5, "largest_longitudinal_g_mV_m_per_N": 82.6, "largest_thickness_coupling_k2_percent": 5.8, "largest_shear_thickness_coupling_k2_percent": 10.3, "largest_clamped_film_e31f_C_per_m2": 1.22, "largest_harvesting_figure_GPa": 4.8, "e_C_per_m2": {"e11": -0.67, "e12": 0.21, "e13": -0.29, "e15": -0.09, "e24": 0.32, "e26": -1.63, "e31": 0.22, "e32": 0.39, "e33": 0.27, "e35": 0.03}, "d_pC_per_N": {"d11": -12.3, "d12": 7.7, "d13": -2.4, "d15": -7.3, "d24": 33.5, "d26": -39.9, "d31": 0.8, "d32": 3.5, "d33": 2.1, "d35": 2.2}, "elastic_constants_GPa": {"C11": 75.5, "C12": 38.5, "C13": 9.4, "C22": 94.8, "C23": 11.7, "C33": 105, "C44": 12.5, "C55": 11.1, "C66": 42.9, "C15": 1.5, "C25": 1.4, "C35": 1.4, "C46": 2.6}}, "structure": {"cell": {"a": 4.203, "b": 4.056, "c": 5.879, "beta": 91.19}, "sites": [["Ca", "1a", 0, 0, 0], ["Ge", "1b", 0.4433, 0.5, 0.5369], ["Se", "1a", 0.0406, 0, 0.5036], ["Se", "1b", 0.4957, 0.5, 0.9758]], "relaxed_in": "r²SCAN+rVV10", "starting_structure": "a calculated one from the Alexandria database"}, "ground_state": {"method": "r²SCAN+rVV10", "program": "dft", "energy_above_hull_meV_per_atom": 37, "magnetic_order": "none"}, "notes_on_the_results": {"notes": ["The longitudinal e is largest in size along (x, y, z) = (−0.62, 0.76, 0.16), at +1.37 C/m². Of that, −0.57 comes from the electrons with the atoms held, and +1.94 from the atoms' shifts, to which the vibration at 79 cm⁻¹ (59% Ge and 40% Se, by kinetic energy) gives +1.69.", "A plate's most nearly longitudinal thickness vibration has a coupling k² of up to 5.8%, with the plate's normal along (x, y, z) = (−0.66, 0.55, 0.51). Along it, the static permittivity with the cell held is 28.1, and the stiffness against stretching is 72 GPa. A shear thickness vibration's k² is up to 10.3%, with the normal along b. Its motion is along (x, y, z) = (1.00, 0.00, 0.05), with an e of 1.61 C/m² in size and a stiffness at zero field of 43.1 GPa. The static permittivity along that normal is 59.4.", "In a film that its substrate holds in the plane, the transverse coefficient e₃₁,f, which is the charge on its faces for a stretch in the plane, is up to 1.22 C/m² in size, with the film's normal along (x, y, z) = (0.73, 0.69, 0.00). With that normal, e₃₁,f is +1.21 C/m² for a stretch along (x, y, z) = (−0.68, 0.72, 0.15), against −0.13 for one across that. Of the +1.21, −0.36 comes from the electrons with the atoms held, and +1.57 from the atoms' shifts, to which the vibration at 79 cm⁻¹ (59% Ge and 40% Se, by kinetic energy) gives +1.85. The harvesting figure e₃₁,f²/ε is up to 4.8 GPa, with the normal along (x, y, z) = (0.76, 0.53, 0.37), where e₃₁,f is 1.14 C/m² in size and the film's relative permittivity is 30.3.", "In size, the largest longitudinal d is 19.4 pC/N, along (x, y, z) = (−0.44, 0.80, 0.41). The largest voltage coefficient g of a plate with electrodes on its faces, which is d over the free crystal's permittivity, both along its normal, is 82.6 mV m/N, along (x, y, z) = (0.99, 0.00, 0.13). The largest shear coefficient of any cut is 52.1 pC/N in size, with the field along b, and the shear in a plane that contains the field. The hydrostatic coefficient, which is the polarisation that an equal pressure on all sides gives, is 9.5 pC/N in size.", "A run warned that its k-mesh is coarse for the Berry phase, since the states at two neighbouring points overlap by only 0.79. So e and the figures that follow from it may be off, by an amount that we haven't tested.", "The remaining notes are on the crystal's structure and ground state.", "At its size, the gap in r²SCAN+rVV10 is typically 20 to 40% too narrow, by our tests, and can be under half the real one."]}, "run_times": {"this_property": ["r²SCAN+rVV10 finite-difference Γ-point phonons with their ground state (4 atoms, 216 k-points): 3.4 min on 4 vCPUs (Intel Xeon Platinum 8175M).", "r²SCAN DFPT permittivity and Born charges with their ground state (4 atoms, 216 k-points, 1,458-point k-mesh for the density and further k-points of its own for the field's response): 4.1 min on 4 vCPUs (Intel Xeon 6975P-C).", "r²SCAN+rVV10 single point with Berry-phase polarisation, 9 runs (4 atoms, 968 k-points): 23 s to 2.8 min each on 4 vCPUs, summing to 9.4 min.", "Together these used 68 vCPU-minutes."]}}